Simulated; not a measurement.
{"formula": "Ti5P3", "space_group": "P6_3/mcm", "property": "a calculation that gave no result", "of": {"calculation": "magnetocrystalline anisotropy", "settings": {"functional": "r2SCAN", "self-consistent": false}}, "method": {"name": "magnetocrystalline anisotropy, for the crystal as relaxed in r²SCAN", "program": "dft"}, "caution": "The crystal's structure or ground state is in some doubt; see the notes after the results.", "structure": {"cell": {"a": 7.27, "c": 5.05}, "sites": [["Ti", "4d", "1/3", "2/3", 0], ["Ti", "6g", 0.2583, 0, 0.25], ["P", "6g", 0.6164, 0, 0.25]], "relaxed_in": "r²SCAN", "starting_structure": "a calculated one from the Materials Cloud three-dimensional crystals database, as copied in the data set Massive Atomic Diversity"}, "ground_state": {"method": "r²SCAN", "program": "dft", "energy_above_hull_meV_per_atom": 33, "magnetic_order": "ferromagnetic", "kind_of_order_is_decided_in_this_method": false}, "notes_on_the_results": {"notes": ["The anisotropy is not settled, since the spins' response to spin–orbit coupling could not be solved.", "The remaining notes are on the crystal's structure and ground state.", "Another structure of this formula, one from the Materials Project in space group Pnma, lies 11 meV per atom below the crystal.", "The magnetic order is undecided, since the lowest states are too close to rank with confidence. DFT often gives a metal weak moments that the real one lacks, so this one's may not be real."]}, "run_times": {"this_calculation": ["r²SCAN single point with force-theorem magnetic anisotropy, stopped by an error (16 atoms, 200 k-points, spin-polarised): 26 s on 16 vCPUs (AMD EPYC)."]}}